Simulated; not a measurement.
{"formula": "C13H13NO2", "space_group": "P-1", "property": "relaxed structure and formation energy", "method": {"name": "r²SCAN+rVV10", "program": "dft", "known_error": "On molecular and organic crystals with hydrogen in our tests, none with a Hubbard U, it put 14 formation energies 0.1 eV per atom below their measured enthalpies, and made volumes 5% too small, on average. Its competing phases and elements may have used any of our builds. Put on one zero, their energies agreed within 0.13 meV per atom in nine of ten, but about one magnetic run in fifty ended in another state."}, "notes": ["The hull is built from a list of measured and predicted phases of these elements, in the same method. Most of those were relaxed by a learned potential and then loosely by DFT, which in a few left the potential's cell as it was.", "The formation energy leaves out zero-point energy, which matters with so much hydrogen.", "The cohesive energy is relative to free atoms, and not to free molecules.", "An organic compound can lie far above the hull and still keep, since its bonds change only over high barriers.", "The groups are judged by their atoms' distances, and leave out bonds to metals.", "A label such as C1 counts that element's sites, in the structure's order.", "The formation energy is relative to graphite, H₂ molecules, O₂ molecules and N₂ molecules.", "Our list of phases has no other structure of this formula, so none was compared.", "In a crystal of molecules, the gap in r²SCAN+rVV10 was typically 35 to 45% narrower than by G₀W₀ in our tests."], "values": {"formation_energy_eV_per_atom": -0.183, "energy_above_hull_meV_per_atom": 157, "cohesive_energy_eV_per_atom": 5.05, "band_gap_eV": 2.98, "gap_is_direct": true, "least_direct_gap_eV": 2.98, "density_g_per_cm3": 1.44, "volume_Å3_per_atom": 8.56, "magnetic_order": "none", "covalent_groups_of_non_metals_per_formula_unit": {"C13H13NO2": 1}, "dimensions_of_bonding": 0, "is_polar": false, "nearest_neighbours_Å": {"C–H": 1.08, "C–O": 1.21, "C–N": 1.33, "C–C": 1.35}, "neighbours": {"C1 and C12": "1 H at 1.08 Å and 2 C at 1.35 to 1.43 Å (C–C–C 120°)", "C2": "3 H at 1.09 Å and 1 C at 1.48 Å", "C3": "2 C at 1.35 and 1.48 Å and 1 O at 1.37 Å", "C4 and C6": "1 N at 1.33 to 1.34 Å and 2 C at 1.41 to 1.50 Å", "C5, C7, C11 and C13": "2 H at 1.09 to 1.10 Å (105 to 107° apart) and 2 C at 1.50 to 1.53 Å (C–C–C 110 to 114°)", "C8 and C10": "3 C at 1.38 to 1.50 Å", "C9": "2 O at 1.21 and 1.38 Å and 1 C at 1.45 Å", "H1, H2, H3, H4, H5, H6, H7, H8, H9, H10, H11, H12 and H13": "1 C at 1.08 to 1.10 Å", "O1": "2 C at 1.37 and 1.38 Å (123° apart)", "O2": "1 C at 1.21 Å", "N": "2 C at 1.33 and 1.34 Å (118° apart)"}, "lowest_mixture_of_other_formulas": [{"formula": "C", "share_of_atoms": 0.397}, {"formula": "CH4", "space_group": "I-43m", "share_of_atoms": 0.259, "formation_energy_eV_per_atom": -0.258, "structure_is_from": "the Materials Project"}, {"formula": "NH3·H2O", "space_group": "Pbca", "share_of_atoms": 0.241, "formation_energy_eV_per_atom": -0.675}, {"formula": "H2O", "space_group": "R-3", "share_of_atoms": 0.103, "formation_energy_eV_per_atom": -1.067, "structure_is_from": "the Materials Project"}], "energy_above_that_mixture_meV_per_atom": 157}, "structure": {"cell": {"a": 7.285, "b": 7.231, "c": 10.737, "alpha": 81.45, "beta": 86.81, "gamma": 62.56}, "sites": [["C", "2i", 0.0321, 0.2091, 0.0715], ["C", "2i", 0.0485, 0.8124, 0.6963], ["C", "2i", 0.0717, 0.2108, 0.1922], ["C", "2i", 0.1639, 0.2355, 0.9741], ["C", "2i", 0.2051, 0.2415, 0.6331], ["C", "2i", 0.2523, 0.2549, 0.7651], ["C", "2i", 0.3197, 0.3164, 0.5312], ["C", "2i", 0.3331, 0.2626, 0.0084], ["C", "2i", 0.3737, 0.2607, 0.1392], ["C", "2i", 0.4257, 0.2825, 0.7908], ["C", "2i", 0.436, 0.6912, 0.3121], ["C", "2i", 0.4631, 0.2872, 0.9148], ["C", "2i", 0.4536, 0.7744, 0.4309], ["H", "2i", 0.0394, 0.0371, 0.363], ["H", "2i", 0.0372, 0.3257, 0.6187], ["H", "2i", 0.0991, 0.8126, 0.9506], ["H", "2i", 0.0791, 0.6886, 0.6391], ["H", "2i", 0.1936, 0.8023, 0.7256], ["H", "2i", 0.2499, 0.0752, 0.6294], ["H", "2i", 0.2512, 0.4884, 0.5173], ["H", "2i", 0.2769, 0.7657, 0.2756], ["H", "2i", 0.3039, 0.2723, 0.4409], ["H", "2i", 0.3663, 0.735, 0.5072], ["H", "2i", 0.3865, 0.9462, 0.4136], ["H", "2i", 0.4067, 0.691, 0.0602], ["H", "2i", 0.4785, 0.5233, 0.3337], ["O", "2i", 0.2367, 0.2357, 0.2253], ["O", "2i", 0.5159, 0.2781, 0.1803], ["N", "2i", 0.1247, 0.2334, 0.8537]], "relaxed_in": "r²SCAN+rVV10", "before_relaxation": {"source": "a measured one from the Crystallography Open Database", "space_group": "P-1", "cell": {"a": 7.407, "b": 7.653, "c": 10.825, "alpha": 81.61, "beta": 87.56, "gamma": 62.98}, "sites": [["C", "2i", 0.0314, 0.2101, 0.0658], ["C", "2i", 0.0587, 0.8061, 0.7066], ["C", "2i", 0.0622, 0.2146, 0.184], ["C", "2i", 0.1642, 0.2325, 0.9711], ["C", "2i", 0.214, 0.2332, 0.6336], ["C", "2i", 0.2571, 0.2465, 0.7657], ["C", "2i", 0.3231, 0.3094, 0.5362], ["C", "2i", 0.3258, 0.2612, 0.0077], ["C", "2i", 0.3576, 0.2678, 0.138], ["C", "2i", 0.4251, 0.2744, 0.7942], ["C", "2i", 0.4372, 0.7017, 0.3061], ["C", "2i", 0.4542, 0.2829, 0.9173], ["C", "2i", 0.4566, 0.7724, 0.4258], ["H", "2i", 0.0237, 0.0768, 0.3497], ["H", "2i", 0.0692, 0.3081, 0.6163], ["H", "2i", 0.0782, 0.8079, 0.9568], ["H", "2i", 0.1035, 0.6921, 0.6643], ["H", "2i", 0.1743, 0.8165, 0.7346], ["H", "2i", 0.2526, 0.0959, 0.6264], ["H", "2i", 0.2596, 0.453, 0.5265], ["H", "2i", 0.2979, 0.7752, 0.275], ["H", "2i", 0.313, 0.2703, 0.4565], ["H", "2i", 0.3864, 0.7295, 0.4916], ["H", "2i", 0.394, 0.916, 0.414], ["H", "2i", 0.4381, 0.6965, 0.06], ["H", "2i", 0.468, 0.5629, 0.324], ["O", "2i", 0.2223, 0.2435, 0.2213], ["O", "2i", 0.4918, 0.2904, 0.1809], ["N", "2i", 0.1294, 0.2253, 0.8511]]}}, "measured": ["Measured at 296 K: a = 7.407 Å, b = 7.653 Å, c = 10.825 Å, α = 81.61°, β = 87.56° and γ = 62.98° (Hua et al., Acta Crystallographica C, 1999; COD 2009021). The relaxed volume is 8.2% smaller. In the measured cell, the relaxed fractional coordinates put every atom but H within 0.16 Å of its measured place, and every H within 0.35 Å. A measured place of H is often rough, above all where it was found with X-rays, which hardly see H and put it too near the atom that it is bonded to."], "notes_on_the_results": {"notes": ["DFT reaches this structure both by itself and after a learned potential has taken the relaxation's first steps. No distortion of lower symmetry was looked for, except any that an order of spins or orbitals brings, so the crystal may be unstable against one.", "Its volume ends 8% smaller than in the measured structure from which it began. The calculation leaves out thermal and zero-point expansion.", "The strongest bonds, judged by their lengths, form separate C₁₃H₁₃O₂N groups, and the shortest contact between those is H–H at 2.02 Å. Between atoms other than H it is C–O at 3.23 Å.", "No moments survive from a start with parallel spins.", "The band gap is direct, at the zone-boundary point k = (0.5, 0.5, 0.5). The valence bands are as high at the zone-boundary point k = (0.5, 0.5, 0), to within 0.01 eV. Here k is in the reciprocal axes of the conventional cell."]}, "run_times": {"relaxation_and_ground_state": ["The learned potential PET-MAD, first guess at the structure, which DFT may not use (58 atoms): 36 s on 4 vCPUs (Intel Xeon).", "r²SCAN+rVV10 single point, 2 runs (58 atoms, 18 k-points, spin-polarised): 16 to 33 s each on 16 vCPUs (Intel Xeon).", "r²SCAN+rVV10 relaxation, 5 runs (58 atoms): from 9 s (18 k-points, 3 steps) to 61 s (18 k-points, 17 steps) on 16 vCPUs, summing to 2.0 min.", "r²SCAN+rVV10 single point with band energies, 3 runs (58 atoms, 24 k-points): from 8 s (bands at 52 k-points) to 41 s (bands at 88 k-points) on 16 vCPUs, summing to 66 s.", "Together these used 65 vCPU-minutes."]}}